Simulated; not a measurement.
{"step": "C6H6* + O* → cyclo[CCHCHCHCHCH]* + OH*", "abbreviations": {"C6H6": "benzene, C6H6"}, "face": "Rh(100)", "about": "Part of a network of reactions for the thermal atomic layer deposition of Rh on itself. The slab was cut from the crystal at rev-vdW-DF2's lattice (a = 3.811 Å), and is 7.6 Å thick, with its lowest 60% of atoms held. In rev-vdW-DF2 its surface energy is 14% above that of the lowest face that was tried, (111). In rev-vdW-DF2's tests of this slab with Cl, CO and an adatom, a finer k-mesh than the energies' moved an energy of adsorption by up to 0.01 eV (0.6%), a wider cell (where the site was the same) by 0.007 eV (0.4%), and more held layers by 0.02 eV (1.1%), where the percentages are of those energies' mean size.", "method": "Plane-wave PAW DFT in our DFT code. rev-vdW-DF2 made the structures and vibrations, from starts that learned potentials proposed, and r²SCAN+rVV10, optB88-vdW and RPBE are single points on those structures. optB88-vdW is close kin to rev-vdW-DF2, so their agreement shows little, and RPBE has no dispersion, so it binds large fragments too weakly. A star marks what is adsorbed. Each fragment is alone in its cell on a clean face, where a film that grows is crowded and rough. Energies are electronic, with no zero-point energy unless they say so. The slab is Rh80, with its lowest 48 atoms held, in a cell of 1.16 nm² by 22.5 Å, with a dipole correction. Its k-mesh is 2×2 shifted for structures and 3×3 for energies, which are extrapolated from a Gaussian smearing of 0.2 eV. Each energy had a search for lower electronic states. rev-vdW-DF2's also tested for a magnet, and the other methods have spin only where it found one. Wavenumbers are with the slab held still, so by the reduced mass the stretch of a bond to one of its atoms is too low, by up to about half where that atom is much the lighter. Reactants and products are each at their lowest found, and apart, from runs that aren't among those timed here. Atoms count as bonded within 1.22 times the sum of their covalent radii plus 0.1 Å, and hollows of different stacking aren't told apart.", "search": "The learned potential PET-MAD began 18 scans and 40 guesses with the bonds half made, and refined the lowest, which it also tried at 24 other places. Another learned potential climbed from 32 copies of the lowest tops. DFT tried 1 of the lowest paths, and a lower one may exist. Moves between sites and conformers are taken to be faster than the step. One calculator jumped between all these structures, which is the likely cause of any warning on its trajectory's energy.", "known_errors": ["Against 15 barriers of small molecules on Ru, Rh, Ir and NiAl, derived from measurements (three are those of functionals that match molecular beams, one of them RPBE), the mean absolute error was 0.41 eV (46% of the mean size) in rev-vdW-DF2, 0.50 (55%) in r²SCAN+rVV10, 0.35 (39%) in optB88-vdW and 0.16 (18%) in RPBE. On average rev-vdW-DF2 put the 7 from the gas 0.56 eV (77%) too low, the 5 splittings on the surface 0.29 eV (31%) too low and the 3 recombinations 0.28 eV (22%) too high. In rev-vdW-DF2, 29 differences between them of over 0.2 eV (0.87 on average) were 58% off, and 86% had the right sign. So rev-vdW-DF2 missed our pass mark (0.2 eV and 25%, with differences under 50% off and 85% right in sign). RPBE met it. Trends between faces are barely tested. No measured case had a halogen, a precursor or a large ligand, or was on Mo or a silicide.", "A random 162 steps were searched again on PET-MAD alone, about three times as hard and from another seed. In rev-vdW-DF2 its top was over 0.1 eV lower (about 14% of a typical barrier) in 24, and that much higher in 11. Only 10 of the lower ones were converged saddles that lead to the products, and those were at most 0.5 eV lower.", "As a test of the program alone, VASP made r²SCAN+rVV10 single points on the same structures for 1099 steps of smaller fragments without spin. Its barriers differed from our DFT code's by a mean 0.004 eV (0.6% of their mean size), and by at most 0.03."], "outcome": "The top is a saddle that was converged on DFT's forces, with a negative curvature along its mode. DFT relaxations from its two sides gave the structures before and after it. Those could stop at 0.05 eV/Å, so either may be a shelf and no true minimum.", "top_above_the_reactants_eV": {"rev-vdW-DF2": 1.27, "r²SCAN+rVV10": 1.35, "optB88-vdW": 1.31, "RPBE": 1.29, "range": "0.08 eV, 6% of their mean size (0.08 eV without RPBE)"}, "reaction_energy_eV": {"rev-vdW-DF2": 0.88, "r²SCAN+rVV10": 0.9, "optB88-vdW": 0.9, "RPBE": 0.81, "range": "0.09 eV, 10% of their mean size (0.02 eV without RPBE)", "signs": "agree"}, "rates": {"about": "By transition-state theory, at kT/h over the highest in free energy of the top and the two sides, with no tunnelling, diffusion or count of equivalent paths. Where two fragments meet, a constant is per site, and is to be multiplied by both coverages. The adsorbate's atoms vibrate harmonically on a rigid slab, with imaginary modes and those under 50 cm⁻¹ raised to that, which understates the entropy of what is loosely bound.", "°C": [200, 300, 400], "forward": {"rev-vdW-DF2_zero_point_change_to_the_top_eV": -0.1, "rev-vdW-DF2_prefactor_over_the_top_at_300_°C_per_s": "9.6e+11", "log10_rate_constant_per_s": {"rev-vdW-DF2": [-0.5, 1.7, 3.2], "r²SCAN+rVV10": [-1.3, 1.0, 2.6], "optB88-vdW": [-0.9, 1.3, 2.9], "RPBE": [-0.6, 1.6, 3.1], "range": [0.8, 0.7, 0.6], "range_without_RPBE": [0.8, 0.7, 0.6]}}, "backward": {"rev-vdW-DF2_zero_point_change_to_the_top_eV": -0.08, "rev-vdW-DF2_prefactor_over_the_top_at_300_°C_per_s": "2.2e+12", "log10_rate_constant_per_s": {"rev-vdW-DF2": [9.0, 9.6, 10.0], "r²SCAN+rVV10": [8.4, 9.0, 9.5], "optB88-vdW": [8.9, 9.5, 9.9], "RPBE": [8.1, 8.8, 9.4], "range": [0.9, 0.8, 0.6], "range_without_RPBE": [0.6, 0.6, 0.5]}}}, "in_rev-vdW-DF2": {"apart": {"C6H6*": "C to 1 Rh (×6)", "O*": "O to 4 Rh", "cyclo[CCHCHCHCHCH]*": "C to 2 Rh; C to 1 Rh (×5)", "OH*": "O to 2 Rh"}, "along_the_path": {"before": {"eV_against_the_top_on_the_structures_mesh": -1.19, "parting_C11–H12_Å": 1.09, "forming_H12–O13_Å": 2.33, "bonded": "C to 1 Rh (×6); O to 2 Rh"}, "top": {"eV_against_the_top_on_the_structures_mesh": 0.0, "parting_C11–H12_Å": 1.62, "forming_H12–O13_Å": 1.08, "bonded": "C to 1 Rh (×6); O to 2 Rh"}, "after": {"eV_against_the_top_on_the_structures_mesh": -0.35, "parting_C11–H12_Å": 3.04, "forming_H12–O13_Å": 0.98, "bonded": "C to 1 Rh (×5); C to 2 Rh; O to 2 Rh"}}, "at_the_top": {"bonds_to_the_slab_Å": {"C1–Rh(s)": [2.12], "C3–Rh(s)": [2.23], "C5–Rh(s)": [2.24], "C7–Rh(s)": [2.13], "C9–Rh(s)": [2.24], "C11–Rh(s)": [2.13], "O13–Rh(s)": [2.03, 2.03]}, "own_bonds_Å": {"C1–C3": 1.46, "C3–C5": 1.43, "C5–C7": 1.46, "C7–C9": 1.46, "C1–C11": 1.45, "C9–C11": 1.44}, "bader_charge_e": -0.8, "bader_charges_e": {"C1": -0.09, "C3": -0.08, "C5": -0.07, "C7": -0.08, "C9": -0.09, "C11": -0.26, "O13": -0.92}, "work_function_eV": {"clean": 5.37, "with_it": 4.77}, "d_band_centre_of_the_bonded_atoms_when_clean_eV": -1.69, "largest_move_of_a_slab_atom_Å": 0.16, "wavenumbers_cm-1": "247i 93 120 178 305 311 333 354 411 446 487 543 550 609 740 745 805 837 850 865 907 935 950 1000 1080 1115 1162 1198 1281 1304 1320 1367 1408 1617 2993 3020 3032 3049 3066", "structure_Å": "C1 0.00 0.00 2.05; H2 0.71 0.73 2.47; C3 0.34 -1.41 2.19; H4 1.32 -1.66 2.60; C5 -0.68 -2.41 2.18; H6 -0.45 -3.41 2.55; C7 -2.09 -2.03 2.13; H8 -2.80 -2.70 2.62; C9 -2.42 -0.62 2.08; H10 -3.41 -0.33 2.46; C11 -1.40 0.38 1.92; H12 -1.33 1.99 1.88; O13 -1.16 3.01 1.56; Rh(s) 0.27 0.41 -0.01; Rh(s) 0.26 -2.29 0.15; Rh(s) -2.49 -2.29 0.06; Rh(s) -2.50 0.43 0.10; Rh(s) -2.54 3.17 0.08; Rh(s) 0.25 3.14 0.10"}}, "run_times": ["a search for a fragment's poses with the learned potential PET-MAD (92 atoms): 657 s on 16 vCPUs (Intel Xeon).", "a search for a step's saddles with the learned potential PET-MAD (93 atoms): 1,004 s on 16 vCPUs (Intel Xeon).", "rev-vdW-DF2 search for a saddle and its ends in our DFT code, with the learned potential PET-MAD choosing the steps (93 atoms): 1,537 s on 16 vCPUs (Intel Xeon).", "rev-vdW-DF2 relaxation of a slab in our DFT code (80 atoms): 67 s on 16 vCPUs (Intel Xeon).", "rev-vdW-DF2 single point on a slab in our DFT code, with a search for lower electronic states, 3 runs (80 to 93 atoms): 26 to 691 s each on 16 vCPUs (AMD EPYC, Intel Xeon).", "r²SCAN+rVV10 single point on a slab in our DFT code, with a search for lower electronic states, 2 runs (80 to 93 atoms): 225 to 309 s each on 16 vCPUs (AMD EPYC, Intel Xeon).", "optB88-vdW single point on a slab in our DFT code, with a search for lower electronic states, 2 runs (80 to 93 atoms): 57 to 98 s each on 16 vCPUs (AMD EPYC, Intel Xeon).", "RPBE single point on a slab in our DFT code, with a search for lower electronic states, 2 runs (80 to 93 atoms): 41 to 43 s each on 16 vCPUs (AMD EPYC, Intel Xeon).", "searches for saddles and their ends with a learned potential, and not DFT (93 atoms): 24 s on one shared H100.", "rev-vdW-DF2 force constants of an adsorbate by finite differences in our DFT code, 3 runs (93 atoms): 631 to 1,000 s each on 16 vCPUs (AMD EPYC, Intel Xeon)."]}